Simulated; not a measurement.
{"material": "amorphous B₅₅Si₂₈H₁₇ at 1.849 g/cm³", "nominal_atomic_percent": {"B": 55.0, "H": 17.0, "Si": 28.0}, "how_its_cells_were_made": "Learned potentials (NEPs) cooled 6 melts of about 112 atoms (starting temperature 2100 to 2300 K) at 4.7 to 18 K/ps, at the stated density. Of several coolings of each, the amorphous one of lowest energy was annealed by the learned potential PET-MAD. The amorphous ones were 6 from NEP89. VASP, in r²SCAN+rVV10 without spin, then relaxed each glass's atoms at 0 K. Springs hindered gas molecules from forming while it was hot. The density is an input. So fast a quench leaves far more dangling bonds than a real film has, and the composition may really crystallise or unmix.", "cell": "Number 4 of 6. One cell's values scatter about the glass's.", "atoms_in_the_cell": {"B": 61, "H": 19, "Si": 31}, "structure": {"method": "A learned potential's quench, last relaxed in r²SCAN+rVV10 by our DFT code.", "cubic_cell_side_angstrom": 11.164, "positions_angstrom": {"B": [[6.68, 9.85, 0.93], [7.66, 5.71, 8.64], [0.96, 8.43, 4.39], [8.52, 4.86, 6.02], [6.57, 11.1, 2.05], [5.01, 10.56, 1.04], [4.69, 0.0, 10.24], [4.22, 3.2, 3.78], [0.72, 6.59, 4.25], [0.07, 7.63, 1.08], [10.46, 7.38, 3.93], [5.77, 1.5, 10.2], [6.84, 1.62, 1.76], [3.01, 1.87, 4.06], [11.09, 6.39, 2.48], [1.41, 6.65, 1.42], [3.33, 3.2, 6.65], [5.84, 1.07, 4.87], [3.93, 0.7, 5.18], [9.4, 3.51, 6.63], [10.77, 2.25, 2.74], [2.98, 3.42, 4.98], [9.49, 5.74, 8.57], [10.02, 4.05, 8.27], [6.22, 2.5, 6.0], [6.24, 10.89, 9.46], [7.8, 0.24, 0.76], [8.51, 6.19, 7.13], [7.13, 4.02, 8.4], [7.11, 5.12, 7.03], [4.87, 2.59, 7.15], [8.62, 3.0, 8.14], [2.36, 7.2, 4.05], [10.14, 2.64, 5.37], [5.72, 9.73, 10.64], [8.61, 4.39, 9.31], [9.45, 2.72, 3.77], [2.48, 1.87, 5.75], [3.61, 1.42, 6.97], [10.54, 9.14, 3.4], [7.41, 10.16, 10.5], [1.64, 8.51, 1.54], [5.83, 2.74, 4.3], [11.0, 9.21, 1.74], [4.69, 1.52, 3.57], [10.18, 1.29, 4.24], [7.23, 1.99, 0.09], [5.19, 1.06, 1.98], [10.02, 5.21, 6.95], [4.35, 1.01, 0.39], [9.99, 7.92, 2.31], [1.01, 9.58, 3.0], [7.58, 0.7, 10.2], [1.73, 5.97, 2.99], [4.73, 3.75, 5.55], [2.42, 8.73, 3.24], [5.26, 0.99, 6.47], [2.79, 7.2, 2.39], [7.57, 3.41, 6.72], [11.05, 3.29, 4.07], [5.58, 2.26, 0.75]], "H": [[5.3, 8.66, 10.32], [8.94, 0.18, 1.12], [6.98, 8.8, 1.42], [8.26, 9.42, 10.1], [3.1, 6.93, 4.95], [7.05, 6.49, 9.29], [8.85, 7.79, 2.0], [3.35, 9.42, 3.48], [3.62, 10.71, 5.1], [4.16, 3.96, 2.79], [10.65, 10.09, 1.02], [3.9, 7.04, 2.0], [10.84, 7.45, 11.13], [1.26, 10.84, 3.13], [1.68, 5.99, 0.46], [10.13, 6.54, 9.17], [10.47, 5.38, 2.32], [4.19, 9.86, 1.54], [2.2, 9.07, 0.64]], "Si": [[3.45, 11.1, 8.5], [9.11, 1.28, 9.07], [0.3, 1.54, 10.34], [0.55, 1.73, 6.44], [0.69, 5.93, 6.42], [6.57, 8.64, 4.48], [2.33, 4.56, 7.81], [7.11, 10.85, 3.95], [9.48, 10.56, 4.35], [6.67, 6.44, 3.73], [3.56, 4.35, 10.02], [1.5, 1.41, 2.73], [8.42, 3.78, 0.08], [0.62, 3.15, 8.57], [5.61, 5.63, 5.81], [7.48, 3.0, 3.13], [7.94, 8.11, 6.7], [1.48, 4.49, 4.26], [10.61, 0.0, 7.8], [10.56, 3.01, 0.86], [5.62, 8.23, 6.57], [5.55, 10.47, 7.6], [1.45, 10.04, 7.98], [5.07, 4.21, 0.84], [9.72, 9.53, 6.45], [0.65, 8.41, 6.41], [7.09, 4.95, 1.84], [2.31, 1.34, 0.53], [1.57, 3.53, 0.04], [8.81, 6.57, 4.88], [5.42, 3.07, 8.99]]}}, "density": {"method": "It's an input.", "g_per_cm3": 1.85}, "pressure": {"method": "The static pressure at that density, in r²SCAN+rVV10 by our DFT code.", "known_error": "It was within 1.5 GPa of VASP's in 19 films. It depends on the quench, and isn't a prediction of a deposited film's stress.", "gpa": -3.0}, "thermal_conductivity": {"method": "Calculated by the harmonic theory of Allen and Feldman, in r²SCAN+rVV10 without spin, by our plane-wave PAW DFT code. That relaxed the cell's atoms again at its volume, to 0.003 eV/Å, and found its force constants by perturbation theory, at 500 eV and the k-point (¼, ¼, ¼). They were interpolated to 4×4×4 wavevectors. The long-ranged forces of the Born charges are left out in this cell, where the filled and empty levels at that k-point, which may be a defect's, lie within 0.5 eV, and the levels there are smeared by 0.05 eV. A mode's diffusivity sums its couplings to the others by the heat flux, and we gave that sum's delta function a Gaussian's standard deviation of 1.8 meV, which is four spacings of the lower half of the modes. The modes have Bose–Einstein statistics, and the structure is frozen at every temperature. Anharmonicity, the long free paths of sound waves, any electrons' heat and a film's interfaces are left out.", "known_error": "It failed its check, and can read far too low. For 17 films of silicon nitride, silicon and carbon at room temperature, it gave a median 0.7 of the measured value, and 0.4 to 1.0 for eight in ten. It told them apart no better than one constant does. Hydrogenated silicon came out at a third of the measured value, and a bulk diamond-like carbon at under a tenth. Three carbon films read 0.8 to 1.5 at room temperature, and 0.4 to 0.9 at 100 K.", "at_300_k_w_per_m_k": 0.494, "along_x_y_and_z_at_300_k_w_per_m_k": [0.573, 0.396, 0.514], "by_temperature_w_per_m_k": {"100 K": 0.259, "150 K": 0.36, "200 K": 0.424, "250 K": 0.466, "300 K": 0.494, "400 K": 0.529, "500 K": 0.548, "600 K": 0.56}}, "run_times": ["r²SCAN+rVV10 relaxation, perturbation theory and Allen–Feldman sums in our DFT code (111 atoms): 509 s on 16 vCPUs (AMD EPYC)."]}